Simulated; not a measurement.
{"formula": "KCrMo2O8", "space_group": "P-3m1", "property": "effective masses", "method": {"name": "r²SCAN+U without spin–orbit coupling or phonons, as the bare bands' conductivity masses, averaged over each edge's carriers at 300 K", "program": "The DFT code and BoltzTraP2 26.3.1"}, "notes": ["A carrier's mass is the harmonic mean over directions.", "The distance to the next band is the least at one k-point, among the states within 0.1 eV of the edge.", "The masses are averaged over magnetic domains.", "The moments are held in their order, which a real crystal may have lost at 300 K. Another order, even of nearly the same energy, can halve or double a heavy mass.", "Values are capped at 50 mₑ. A heavier mass is only rough, and the interpolation's noise can make it far too light.", "These masses can depend strongly on the U, and with the same U two codes differed by a quarter in one of our tests. Real carriers in such a crystal may hop as small polarons, which are left out.", "The remaining notes are on the crystal's structure and ground state.", "In our tests on oxides, the gap in r²SCAN with a U missed measured ones by 0.5 eV on average, and was about as often too wide as too narrow.", "r²SCAN+U can choose the wrong magnetic order, or give one to a crystal that really has none."], "caution": "Some of these results are doubtful; see the notes after them.", "values": {"electron_mass_mₑ": 2.3, "electron_masses_by_direction_mₑ": {"in the ab plane": 1.6, "along c": 35}, "electron_density_of_states_mass_mₑ": 3.4, "effective_density_of_conduction_states_at_300_K_per_cm3": 1.6e+20, "distance_to_the_next_conduction_band_of_its_spin_eV": 0.01, "hole_mass_mₑ": 5.0, "hole_masses_by_direction_mₑ": {"in the ab plane": 3.3, "along c": "over 50"}, "hole_density_of_states_mass_mₑ": 10, "effective_density_of_valence_states_at_300_K_per_cm3": 8.3e+20, "distance_to_the_next_valence_band_of_its_spin_eV": 0.05}, "structure": {"cell": {"a": 5.651, "c": 7.033}, "sites": [["K", "1a", 0, 0, 0], ["Cr", "1b", 0, 0, 0.5], ["Mo", "2d", "1/3", "2/3", 0.2556], ["O", "2d", "1/3", "2/3", 1.0106], ["O", "6i", 0.1607, 0.8393, 0.3345]], "relaxed_in": "r²SCAN+U (U = 1 eV on Cr and 2.7 eV on Mo)", "starting_structure": "a calculated one from the Open Quantum Materials Database"}, "ground_state": {"method": "r²SCAN+U", "program": "dft", "energy_above_hull_meV_per_atom": 6, "magnetic_order": "antiferromagnetic"}, "notes_on_the_results": {"notes": ["Holes: 3.31 mₑ in the ab plane and 1300 along c, with a harmonic mean of 4.96. Their density-of-states mass, with all bands and valleys, is 10.3 mₑ. At the edge's own wavevector, the next band of its spin lies 0.16 eV lower. Among the states within 0.1 eV of the edge, that vertical distance falls to about 0.05 eV.", "The magnetic cell is twice as large as the crystal's primitive cell. That folds the bands, so the next band can be the same one, brought from another wavevector.", "The remaining notes are on the crystal's structure and ground state.", "The crystal lies 6 meV per atom above another structure of this formula, one from the Materials Project in space group C2/c."], "on_the_method": {"known_error": "We have no test on magnets or on bands as narrow as its holes', whose masses depend strongly on the functional and the U, and whose real carriers often hop as small polarons."}}, "run_times": {"this_property": ["r²SCAN+U single point with band energies, 6 runs (24 atoms, 144 k-points, spin-polarised): from 21 s (bands at 1 k-point) to 3.6 min (bands at 320 k-points) on 16 vCPUs, summing to 10 min.", "BoltzTraP2, band interpolation and Boltzmann transport (24 atoms, 14 bands, 546 irreducible k-points): 8 s on 4 vCPUs (AMD EPYC).", "Together these used 2.7 vCPU-hours."]}}